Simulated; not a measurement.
{"formula": "K3(SeO4)F", "space_group": "I4/mcm", "property": "point defect", "of": {"defect": "Ba on K's site", "site": ["K", "4a", 0, 0, 0.25]}, "method": {"name": "HSE06 supercell at one k-point, with the atoms held where r²SCAN left them after a search in PBEsol, and corrected for its size", "program": "VASP 6.6.1, with our DFT code for the band gap and the permittivities, and pydefect 0.10.1 for the correction"}, "notes": ["This Ba has its usual valence at a charge of +1, so at −1 the last electrons may be trapped on the host's atoms beside it. Only the nearest neighbours are listed, so longer bonds may be left out.", "The remaining notes are on the crystal's structure and ground state.", "The gap in r²SCAN is typically 20 to 30% too narrow, by our tests."], "caution": "Some of these results are doubtful; see the notes after them.", "structure": {"cell": {"a": 7.282, "c": 11.429}, "sites": [["K", "4a", 0, 0, 0.25], ["K", "8h", 0.1875, 0.6875, 0], ["Se", "4b", 0, 0.5, 0.25], ["O", "16l", 0.1286, 0.6286, 0.3356], ["F", "4c", 0, 0, 0]], "relaxed_in": "r²SCAN", "starting_structure": "a calculated one from the Materials Project"}, "values": {"host_band_gap_eV": 6.21, "stable_charges": [1, -1], "further_charges_may_be_stable": true, "transition_levels": [{"charges": "+1/-1", "above_valence_band_eV": 5.26, "below_conduction_band_eV": 0.95}]}, "ground_state": {"method": "r²SCAN", "program": "our DFT code", "energy_above_hull_meV_per_atom": 0, "magnetic_order": "none"}, "notes_on_the_results": {"notes": ["Charges from +1 to −1 were calculated, in a supercell of 72 atoms whose images lie 10.3 Å apart. There, at one mean-value k-point, away from Γ, VASP relaxed 13 defect structures with PBEsol, and then, with r²SCAN, the best at each charge that the defect held. A relaxation stops, often at its first step in the second functional, once it is predicted to gain under 4 meV more in the first or 8 meV in the second, and that gain is counted. One that runs out of steps may have up to 50 meV left. The size correction (after Kumagai and Oba) uses a static permittivity of 6.5 to 8.8 by axis. Of two sites it is on the one that is lowest at a charge of +1, by 0.21 eV in PBEsol. Its other charges were started only there, and on another site its levels may differ.", "VASP then ran HSE06 on three of the defect's structures and on the perfect cell, with the atoms held. Those are the states that were stable in r²SCAN or might become so, and the hybrid hasn't tested any other charge. The valence-band top is the perfect cell's highest level, moved by r²SCAN's step from its k-point to the true top, and the gap of 6.2 eV is HSE06's by our DFT code.", "As the Fermi level rises through the gap, the defect's charge goes from +1 to −1. (+1/−1) lies 5.26 eV above the valence-band top and 0.95 eV below the conduction-band bottom. It takes more than one electron at once, but there the charge 0 lies 0.00 eV higher, so near that a negative U isn't shown.", "Counting from the valence-band top, the study from r²SCAN's energies, in the same gap, has (+1/0) at 3.98 eV. That study's energy at a charge of 0 isn't plain r²SCAN's, whose self-interaction tends to spread a carrier. The trapped electron's energy is taken from its orbital, as calculated in the same structure without that carrier. Not all of that study's levels are settled.", "At a charge of +1, it has 2 F at 2.65 Å and 8 O at 2.96 Å, where K had 2 F at 2.86 Å and 8 O at 3.02 Å. At a charge of −1, it has 8 O at 2.46 to 3.22 Å and 2 F at 2.78 Å, where K had 2 F at 2.86 Å and 8 O at 3.02 Å.", "At a charge of −1, HSE06 leaves a force of 0.8 eV/Å, net of any in the perfect cell, on an atom, so that state might gain up to some tenths of an eV by relaxing. With self-interaction taken out, the study in r²SCAN traps an electron 2.23 eV from the conduction-band bottom, at a charge of 0. Methods can differ by half an eV or more on such a carrier, even on one structure.", "No starting structure put a second electron into the first one's distortion, so a state with two may lie lower than any here, which would deepen its level or add one.", "HSE06 often makes so wide a gap too narrow, by a few tenths of an eV or, in the widest, by over 2 eV, so levels may lie further from one edge or both than is given, and one just inside the true gap may be missed."], "on_the_method": {"known_error": "Twenty donors' levels were 0.13 eV from measured ones on average, but the eight deeper than 0.1 eV were 0.3 off and the worst 1.2."}}, "run_times": {"this_property": ["Our DFT code, r²SCAN single point (18 atoms, 32 k-points): 11 s on 4 vCPUs (Intel Xeon).", "Our DFT code, HSE06 single point (18 atoms, 16 k-points): 21 s on 16 vCPUs (Intel Xeon).", "Our DFT code, r²SCAN single point with band energies (18 atoms, 75 k-points, bands at 4 k-points): 14 s on 4 vCPUs (Intel Xeon).", "Our DFT code, r²SCAN DFPT Γ-point phonons, permittivity and Born charges with their ground state (18 atoms, 32 k-points, further k-points of its own for the field's response): 17 s on 16 vCPUs (AMD EPYC).", "pydefect, finite-size charge corrections, 21 runs: 2 to 4 s each on 4 vCPUs, summing to 53 s.", "Its runs, timed or not, include those on the perfect crystal, and the semilocal search for the defect's structures."]}}